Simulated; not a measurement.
{"material": "amorphous Al₀.₇Ca₀.₃O₁.₃₅ on 4H-SiC", "family": "amorphous insulators on GaN and silicon carbide", "design": {"channel": "4H-SiC", "host": "Al", "guest": "Ca", "share": 0.3, "nitrogen": 0}, "what": "one cell of amorphous Al₀.₇Ca₀.₃O₁.₃₅", "formula": "Al36Ca15O69", "method": "Quenched from the melt with the learned potential PET-MAD, which also gave the vibrations, and relaxed with its cell in r²SCAN (our DFT code). The gap with vibrations is from one snapshot, so its difference from the gap at rest is noisy. A gap is at Γ. It passes over one filled level for every 20 anions, and up to as many empty ones that are spread over fewer than ten atoms. Our DFT code is version 0.2.0, and VASP is version 6.6.1, in our patched build r10. PET-MAD gives forces in two ways, as the gradient of its energy and by a quicker direct prediction, which needn't agree with it. This cell was quenched with the gradient, and the glasses in the method's own check against measurements with the direct forces. The optical permittivity is from r²SCAN in VASP.", "check_against_measurements": {"summary": "Barriers for holes were compared with 18 photoemission values from three groups, mostly of simple oxides on GaN. A change of insulator within one group's values was 0.63 eV off, against 1.03 eV for predicting no change, but among the metal oxides alone it was hardly better than predicting no change. Barriers for electrons failed the same check (1.6 eV off, no better than no change), and oxynitrides, the interface's own dipole and the other properties are unchecked.", "properties": {"barrier for holes": {"bar": "missed, with an error in a change of 0.63 eV, where 0.5 was allowed and predicting no change gives 1.03", "least_change_taken_as_resolved": "0.65 eV"}}, "failed": {"barrier for electrons": "an error in a change of 1.63 eV, against a bar of 0.50 and 1.60 for predicting no change"}}, "known_limit": "Against 12 measured cases on GaN and SiC, ten of this method's conduction edges were within about 0.8 eV, as often high as low. MgO's was about 3 eV too low, and that of an oxide of Al and Ti 1.5 eV too high. So a change in the barrier for electrons between insulators was no better than predicting none.", "caveats": ["By our own rule, a cell is partly crystallised if its cations' strongest Bragg peak is over half a perfect crystal's. Glassy ones have 0.15 to 0.4 of it, and some lie between.", "The hybrid's gaps of these glasses can miss those of real films by about 2 eV either way. Silica's is 9.9 eV against a measured 8.9 (Afanas'ev and Stesmans, 2000), and MgO's barriers on GaN are 2.3 eV for holes and 0.1 for electrons, against a measured 1.2 and 2.8 (Supardan and colleagues, 2019)."], "quench_ps": 13.8, "partly_crystallised": false, "density_g_cm3": 2.829, "optical_permittivity_zz": 2.716, "gap_ev": {"r2scan": 4.048, "hse06": 5.056, "dielectric_dependent_pbe0": 6.909, "dielectric_dependent_pbe0_with_vibrations": 6.649}, "cations": {"Al": {"anions_around": 4.194, "median_bond_angstrom": 1.775}, "Ca": {"anions_around": 5.733, "median_bond_angstrom": 2.39}}, "largest_force_left_ev_angstrom": 0.05, "structure_from_learned_potential": {"lattice_angstrom": [[11.634, 0.0, 0.0], [0.0, 11.634, 0.0], [0.0, 0.0, 11.634]], "sites_fractional": [["O", 0.2615, 0.5958, 0.8438], ["O", 0.682, 0.0863, 0.7842], ["O", 0.6481, 0.0203, 0.5143], ["O", 0.6318, 0.1985, 0.9737], ["Al", 0.9207, 0.8393, 0.2474], ["O", 0.5846, 0.3183, 0.7399], ["Al", 0.0285, 0.9989, 0.6108], ["O", 0.3844, 0.2121, 0.6686], ["Al", 0.3498, 0.3373, 0.0858], ["O", 0.4553, 0.367, 0.5028], ["O", 0.4258, 0.6132, 0.4175], ["O", 0.8674, 0.5174, 0.751], ["Al", 0.4801, 0.517, 0.5176], ["O", 0.007, 0.97, 0.4641], ["Al", 0.7613, 0.6857, 0.1019], ["O", 0.2231, 0.3409, 0.5496], ["Al", 0.679, 0.2395, 0.8198], ["Al", 0.214, 0.9938, 0.7644], ["Al", 0.3527, 0.3638, 0.6299], ["Al", 0.3697, 0.6303, 0.7423], ["Ca", 0.2669, 0.137, 0.5249], ["Ca", 0.8163, 0.0862, 0.4579], ["Al", 0.0871, 0.3812, 0.5956], ["Al", 0.9313, 0.5564, 0.6076], ["O", 0.9736, 0.1236, 0.854], ["Al", 0.059, 0.4208, 0.0438], ["Ca", 0.6807, 0.9905, 0.9679], ["O", 0.3762, 0.522, 0.6327], ["Al", 0.2887, 0.8008, 0.1118], ["O", 0.8479, 0.2218, 0.087], ["O", 0.6835, 0.6662, 0.9723], ["Al", 0.0685, 0.1977, 0.7581], ["O", 0.9313, 0.7033, 0.6448], ["O", 0.027, 0.9474, 0.2282], ["Ca", 0.9734, 0.5594, 0.2643], ["O", 0.4374, 0.0952, 0.4175], ["Al", 0.7244, 0.4523, 0.2423], ["Al", 0.7229, 0.3036, 0.0389], ["O", 0.2911, 0.7352, 0.6644], ["O", 0.5037, 0.6357, 0.8108], ["O", 0.0186, 0.5637, 0.0501], ["O", 0.4064, 0.4708, 0.0194], ["Al", 0.9203, 0.2647, 0.2206], ["Al", 0.6701, 0.8128, 0.3159], ["O", 0.9596, 0.7321, 0.343], ["O", 0.6486, 0.3612, 0.1535], ["O", 0.7459, 0.2623, 0.4926], ["O", 0.0572, 0.8833, 0.9957], ["O", 0.3194, 0.3792, 0.2297], ["O", 0.5261, 0.8608, 0.3547], ["O", 0.9426, 0.1559, 0.318], ["Al", 0.9758, 0.894, 0.8722], ["Ca", 0.1585, 0.3355, 0.3406], ["O", 0.5675, 0.8687, 0.8637], ["O", 0.8403, 0.9527, 0.8702], ["O", 0.3284, 0.949, 0.8395], ["O", 0.8952, 0.7645, 0.1114], ["O", 0.2515, 0.945, 0.1337], ["O", 0.1831, 0.1232, 0.3458], ["Ca", 0.6406, 0.4935, 0.7631], ["Ca", 0.5032, 0.6432, 0.0762], ["Al", 0.2966, 0.4662, 0.9088], ["Ca", 0.2267, 0.6164, 0.482], ["O", 0.0802, 0.5353, 0.6096], ["Ca", 0.2501, 0.5568, 0.1858], ["Ca", 0.4943, 0.335, 0.3069], ["Al", 0.858, 0.6771, 0.7775], ["O", 0.9636, 0.7323, 0.8753], ["O", 0.7527, 0.3736, 0.9073], ["O", 0.994, 0.3505, 0.484], ["O", 0.4917, 0.0145, 0.0225], ["O", 0.1479, 0.5294, 0.3378], ["O", 0.8352, 0.5143, 0.4976], ["O", 0.6106, 0.5507, 0.5812], ["Ca", 0.3444, 0.0704, 0.2481], ["O", 0.7226, 0.7293, 0.7503], ["Al", 0.6143, 0.7276, 0.8535], ["Al", 0.4123, 0.751, 0.3567], ["Al", 0.6966, 0.5783, 0.4635], ["Al", 0.1075, 0.9794, 0.1016], ["O", 0.0733, 0.1215, 0.0733], ["O", 0.9826, 0.3364, 0.9437], ["O", 0.7096, 0.7222, 0.4311], ["Al", 0.8483, 0.36, 0.454], ["Al", 0.8925, 0.369, 0.8181], ["O", 0.299, 0.8077, 0.4376], ["Al", 0.0277, 0.7182, 0.0328], ["O", 0.0334, 0.3552, 0.1784], ["Al", 0.051, 0.0513, 0.3411], ["O", 0.4414, 0.2189, 0.1527], ["O", 0.7941, 0.5589, 0.1706], ["O", 0.6505, 0.7524, 0.1799], ["Al", 0.9731, 0.1904, 0.9928], ["Ca", 0.8765, 0.8117, 0.4883], ["O", 0.3813, 0.2356, 0.9502], ["Al", 0.434, 0.9071, 0.931], ["O", 0.2021, 0.1434, 0.8083], ["O", 0.0309, 0.3419, 0.7323], ["Ca", 0.6409, 0.9204, 0.6815], ["O", 0.0718, 0.9221, 0.7538], ["O", 0.7942, 0.9028, 0.3102], ["Ca", 0.574, 0.2155, 0.5746], ["O", 0.394, 0.7846, 0.0051], ["Al", 0.839, 0.0803, 0.7708], ["O", 0.2074, 0.3998, 0.016], ["O", 0.1654, 0.7176, 0.0983], ["O", 0.8758, 0.0048, 0.6428], ["Al", 0.3238, 0.8559, 0.5782], ["O", 0.2275, 0.9682, 0.6144], ["Al", 0.3304, 0.2272, 0.8094], ["Al", 0.4899, 0.1621, 0.0233], ["O", 0.6355, 0.4895, 0.3558], ["O", 0.3034, 0.3748, 0.7865], ["O", 0.3688, 0.7186, 0.2158], ["Ca", 0.1209, 0.6901, 0.7476], ["O", 0.8418, 0.3723, 0.2996], ["O", 0.4651, 0.9037, 0.5867], ["O", 0.8241, 0.2419, 0.7586], ["O", 0.0743, 0.1399, 0.6219], ["Al", 0.516, 0.9751, 0.4623]]}, "structure_after_r2scan": {"lattice_angstrom": [[11.651, 0.028, -0.204], [0.028, 11.553, -0.002], [-0.204, -0.002, 11.677]], "sites_fractional": [["O", 0.2628, 0.5965, 0.8423], ["O", 0.6813, 0.0907, 0.7766], ["O", 0.6486, 0.0144, 0.5131], ["O", 0.632, 0.2017, 0.9675], ["Al", 0.9214, 0.8396, 0.2505], ["O", 0.5825, 0.3232, 0.7338], ["Al", 0.0292, 0.0004, 0.6102], ["O", 0.3837, 0.2085, 0.6749], ["Al", 0.3515, 0.3371, 0.0878], ["O", 0.4528, 0.3639, 0.5045], ["O", 0.4206, 0.6102, 0.4184], ["O", 0.8701, 0.5167, 0.7501], ["Al", 0.4756, 0.515, 0.5205], ["O", 0.0074, 0.9698, 0.4641], ["Al", 0.7609, 0.6873, 0.1057], ["O", 0.2234, 0.3398, 0.5517], ["Al", 0.6791, 0.2444, 0.8153], ["Al", 0.2149, 0.9921, 0.7646], ["Al", 0.3551, 0.3611, 0.634], ["Al", 0.3684, 0.6294, 0.7425], ["Ca", 0.2677, 0.1354, 0.5273], ["Ca", 0.8119, 0.0825, 0.4511], ["Al", 0.0882, 0.3789, 0.5973], ["Al", 0.9309, 0.5542, 0.6079], ["O", 0.973, 0.1241, 0.8546], ["Al", 0.0586, 0.4217, 0.0469], ["Ca", 0.685, 0.9977, 0.9595], ["O", 0.3776, 0.5195, 0.6353], ["Al", 0.2925, 0.8028, 0.1092], ["O", 0.8488, 0.2222, 0.0831], ["O", 0.6808, 0.6659, 0.9774], ["Al", 0.0688, 0.1968, 0.7616], ["O", 0.9291, 0.7024, 0.6459], ["O", 0.028, 0.9463, 0.2303], ["Ca", 0.9729, 0.5576, 0.268], ["O", 0.4357, 0.0961, 0.4193], ["Al", 0.7238, 0.452, 0.2389], ["Al", 0.7242, 0.3071, 0.0336], ["O", 0.2889, 0.7334, 0.6608], ["O", 0.5037, 0.6366, 0.8102], ["O", 0.0181, 0.5652, 0.0579], ["O", 0.4047, 0.4714, 0.0239], ["Al", 0.9199, 0.264, 0.2197], ["Al", 0.6689, 0.813, 0.3181], ["O", 0.9624, 0.7318, 0.3464], ["O", 0.6494, 0.3636, 0.1449], ["O", 0.7414, 0.2602, 0.4847], ["O", 0.0498, 0.8873, 0.9992], ["O", 0.3181, 0.3738, 0.2305], ["O", 0.5246, 0.8579, 0.3561], ["O", 0.9392, 0.1536, 0.3167], ["Al", 0.9755, 0.8959, 0.8698], ["Ca", 0.1615, 0.3359, 0.3426], ["O", 0.5708, 0.8704, 0.8624], ["O", 0.8382, 0.9517, 0.859], ["O", 0.3317, 0.9444, 0.8369], ["O", 0.8948, 0.7659, 0.1139], ["O", 0.2518, 0.9465, 0.1362], ["O", 0.1808, 0.1239, 0.3486], ["Ca", 0.6419, 0.4979, 0.7596], ["Ca", 0.5051, 0.6421, 0.0803], ["Al", 0.2947, 0.4665, 0.9105], ["Ca", 0.2232, 0.6181, 0.4819], ["O", 0.0798, 0.5349, 0.609], ["Ca", 0.2486, 0.5577, 0.1852], ["Ca", 0.4966, 0.3352, 0.3117], ["Al", 0.8596, 0.6759, 0.7769], ["O", 0.9652, 0.7321, 0.8759], ["O", 0.7537, 0.3745, 0.9019], ["O", 0.9927, 0.3483, 0.4847], ["O", 0.4999, 0.0172, 0.0192], ["O", 0.1503, 0.5292, 0.3359], ["O", 0.8322, 0.5108, 0.4981], ["O", 0.6098, 0.5502, 0.5769], ["Ca", 0.3392, 0.0794, 0.2492], ["O", 0.7211, 0.7227, 0.7549], ["Al", 0.6149, 0.7274, 0.8565], ["Al", 0.4096, 0.7493, 0.3573], ["Al", 0.6938, 0.5765, 0.4613], ["Al", 0.1062, 0.9799, 0.1057], ["O", 0.0743, 0.1236, 0.0777], ["O", 0.9821, 0.338, 0.9438], ["O", 0.7107, 0.7217, 0.4331], ["Al", 0.8467, 0.3565, 0.452], ["Al", 0.8939, 0.3695, 0.8154], ["O", 0.2985, 0.8085, 0.436], ["Al", 0.0263, 0.7203, 0.0343], ["O", 0.0327, 0.3543, 0.1797], ["Al", 0.0497, 0.0511, 0.3429], ["O", 0.4488, 0.2194, 0.1551], ["O", 0.7952, 0.5594, 0.173], ["O", 0.6508, 0.7508, 0.1834], ["Al", 0.9737, 0.1916, 0.9933], ["Ca", 0.8778, 0.8116, 0.4888], ["O", 0.3809, 0.2372, 0.9544], ["Al", 0.4399, 0.9077, 0.9308], ["O", 0.2027, 0.1409, 0.8135], ["O", 0.0321, 0.342, 0.7334], ["Ca", 0.6427, 0.917, 0.6809], ["O", 0.0726, 0.9213, 0.7548], ["O", 0.7944, 0.9024, 0.3121], ["Ca", 0.5753, 0.2114, 0.5746], ["O", 0.4, 0.7886, 0.0087], ["Al", 0.8382, 0.0831, 0.7644], ["O", 0.2055, 0.4013, 0.0159], ["O", 0.1699, 0.7196, 0.0887], ["O", 0.8775, 0.0082, 0.6381], ["Al", 0.3225, 0.8557, 0.5776], ["O", 0.2242, 0.966, 0.615], ["Al", 0.3291, 0.2263, 0.8128], ["Al", 0.495, 0.1652, 0.0252], ["O", 0.6351, 0.4893, 0.3493], ["O", 0.3023, 0.3745, 0.7882], ["O", 0.3691, 0.7169, 0.2153], ["Ca", 0.122, 0.6937, 0.7481], ["O", 0.8408, 0.3699, 0.2982], ["O", 0.4634, 0.905, 0.5869], ["O", 0.823, 0.2446, 0.7531], ["O", 0.0762, 0.141, 0.6254], ["Al", 0.5137, 0.9726, 0.4623]]}, "run_times": ["r²SCAN and HSE06 on the channel's crystal in our DFT code (8 atoms): 8 s on 16 vCPUs (Intel Xeon).", "melt and quench of the insulator on the channel with PET-MAD, 10 runs (293 atoms): 1,197 to 1,893 s each on 16 vCPUs (AMD EPYC).", "r²SCAN relaxation of the stack in our DFT code, 10 runs (389 atoms): 230 to 676 s each on 16 vCPUs (Intel Xeon).", "melt, quench and vibrations of the glass with PET-MAD, on its energy's gradient, 6 runs (120 atoms): 6,533 to 6,883 s each on 4 vCPUs (AMD EPYC).", "r²SCAN relaxation of the glass in our DFT code, 6 runs (120 atoms): 130 to 275 s each on 16 vCPUs (AMD EPYC, Intel Xeon).", "levels of the glass in our DFT code, once with HSE06 and twice with dielectric-dependent PBE0, 6 runs (120 atoms): 269 to 427 s each on 16 vCPUs (AMD EPYC, Intel Xeon)."]}